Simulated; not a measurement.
{"formula": "Sc5Co4Rh", "space_group": "P4/mmm", "property": "magnetic ground state among collinear orders", "method": {"name": "r²SCAN", "program": "dft", "known_error": "On metals of V to Ni other than oxides and halides in our tests, it told rightly whether a magnet has a net moment or is an antiferromagnet in 82 of 96, made strong magnets' net moments 14% too large on average, and gave moments to 13 of 22 that have no magnetic order. Its competing phases and elements may have used any of our builds. Put on one zero, their energies agreed within 0.13 meV per atom in nine of ten, but about one magnetic run in fifty ended in another state."}, "notes": ["The moments are spins alone, and a site's is that within a sphere whose radius is about 0.4 of its atom's shortest bond.", "A label such as Sc3 counts that element's sites, in the structure's order.", "r²SCAN puts the magnetic metals Cr, Fe and Co too low in energy beside many of their compounds, so one that has been made can seem unstable, most of all where that element is among its competing phases.", "Plain r²SCAN's moments in the antiferromagnetic metals that we tested were about right where the measured ones are large, but 1 to 2 μB too high where those are about 2 μB or less. Plain r²SCAN also gives moments, small or large, to many metals that have no magnetic order."], "caution": "Some of these results are doubtful; see the notes after them.", "structure": {"cell": {"a": 3.173, "c": 15.578}, "sites": [["Sc", "1a", 0, 0, 0], ["Sc", "2g", 0, 0, 0.1981], ["Sc", "2g", 0, 0, 0.3958], ["Co", "2h", 0.5, 0.5, 0.099], ["Co", "2h", 0.5, 0.5, 0.2972], ["Rh", "1d", 0.5, 0.5, 0.5]], "relaxed_in": "r²SCAN", "starting_structure": "a calculated one from the Alexandria database"}, "values": {"magnetic_order": "antiferromagnetic", "kind_of_order_is_decided_in_this_method": true, "net_moment_μB_per_formula_unit": 0.0, "site_moments_μB": {"Sc3": [0.17, -0.17], "Co1": [1.22, -1.22], "Co2": [1.17, -1.17]}, "list_of_orders": [{"order": "spins opposed in half of the Co2–Co2 pairs at 3.15 Å, 2/5 of the Co1–Co1 pairs at 3.15 Å, none of the Co1–Co2 pairs at 3.15 Å and none of the Co2–Co2 pairs at 6.38 Å", "energy_meV_per_magnetic_atom": -2.9}, {"order": "parallel spins on Co1 and Co2", "energy_meV_per_magnetic_atom": 0}, {"order": "spins opposed in none of the Co2–Co2 pairs at 3.15 Å, 1/5 of the Co1–Co1 pairs at 3.15 Å, all of the Co1–Co2 pairs at 3.15 Å and none of the Co2–Co2 pairs at 6.38 Å", "energy_meV_per_magnetic_atom": 2.4}, {"order": "the ground state's order (spins opposed in none of the Co2–Co2 pairs at 3.15 Å, 1/5 of the Co1–Co1 pairs at 3.15 Å, all of the Co1–Co2 pairs at 3.15 Å and all of the Co2–Co2 pairs at 6.38 Å)", "energy_meV_per_magnetic_atom": 2.7}, {"order": "spins opposed in all of the Co2–Co2 pairs at 3.15 Å, 4/5 of the Co1–Co1 pairs at 3.15 Å, none of the Co1–Co2 pairs at 3.15 Å and none of the Co2–Co2 pairs at 6.38 Å", "energy_meV_per_magnetic_atom": 80}]}, "ground_state": {"method": "r²SCAN", "program": "dft", "energy_above_hull_meV_per_atom": 1}, "notes_on_the_results": {"notes": ["By their coarse meshes of k-points, the list's energies can be several meV off.", "Spins are opposed in all of the Co1–Co1 pairs at 3.09 Å and in all of the Co1–Co2 pairs at 3.09 Å. The spins form alternating (001) layers, 3.1 to 6.3 Å apart.", "This is the lowest state found from 28 collinear starts. The list's distances and energies, per Co, are from rougher runs with fewer k-points, on the structure relaxed from parallel spins. With the two compared states relaxed and with the full k-points, this state lies 9.9 meV per Co below the state whose large Co spins are parallel. The order that is lowest in the list ends 5.5 meV per Co above this one. The list leaves out further states, from +7.4 up.", "This order ends lower than in the list, after a relaxation that strains the crystal by up to 1.6%."]}}